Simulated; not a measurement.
{"step": "COOH* → COH* + O*", "face": "Ir(100)", "about": "Part of a network of reactions for the thermal atomic layer deposition of Ir on itself. The slab was cut from the crystal at rev-vdW-DF2's lattice (a = 3.859 Å), and is 7.7 Å thick, with its lowest 60% of atoms held. In rev-vdW-DF2 its surface energy is 22% above that of the lowest face that was tried, (111). In rev-vdW-DF2's tests of this slab with Cl, CO and an adatom, a finer k-mesh than the energies' moved an energy of adsorption by up to 0.009 eV (0.5%), a wider cell (where the site was the same) by 0.02 eV (0.9%), and more held layers by 0.06 eV (3.3%), where the percentages are of those energies' mean size. This face is as it was cut. A real clean Ir(100) takes on a denser, nearly hexagonal top layer, which many adsorbates undo, and which wasn't calculated.", "method": "Plane-wave PAW DFT in our DFT code. rev-vdW-DF2 made the structures and vibrations, from starts that learned potentials proposed, and r²SCAN+rVV10, optB88-vdW and RPBE are single points on those structures. optB88-vdW is close kin to rev-vdW-DF2, so their agreement shows little, and RPBE has no dispersion, so it binds large fragments too weakly. A star marks what is adsorbed. Each fragment is alone in its cell on a clean face, where a film that grows is crowded and rough. Energies are electronic, with no zero-point energy unless they say so. The slab is Ir80, with its lowest 48 atoms held, in a cell of 1.19 nm² by 25 Å, with a dipole correction. Its k-mesh is 2×2 shifted for structures and 3×3 shifted for energies, which are extrapolated from a Gaussian smearing of 0.2 eV. Each energy had a search for lower electronic states. rev-vdW-DF2's also tested for a magnet, and the other methods have spin only where it found one. Wavenumbers are with the slab held still, so by the reduced mass the stretch of a bond to one of its atoms is too low, by up to about half where that atom is much the lighter. Reactants and products are each at their lowest found, and apart, from runs that aren't among those timed here. Atoms count as bonded within 1.22 times the sum of their covalent radii plus 0.1 Å, and hollows of different stacking aren't told apart.", "search": "The learned potential PET-MAD began 18 scans and 40 guesses with the bonds half made, and refined the lowest, which it also tried at 24 other places. Another learned potential climbed from 32 copies of the lowest tops. DFT tried 1 of the lowest paths, and a lower one may exist. Moves between sites and conformers are taken to be faster than the step. One calculator jumped between all these structures, which is the likely cause of any warning on its trajectory's energy.", "known_errors": ["Against 15 barriers of small molecules on Ru, Rh, Ir and NiAl, derived from measurements (three are those of functionals that match molecular beams, one of them RPBE), the mean absolute error was 0.41 eV (46% of the mean size) in rev-vdW-DF2, 0.50 (55%) in r²SCAN+rVV10, 0.35 (39%) in optB88-vdW and 0.16 (18%) in RPBE. On average rev-vdW-DF2 put the 7 from the gas 0.56 eV (77%) too low, the 5 splittings on the surface 0.29 eV (31%) too low and the 3 recombinations 0.28 eV (22%) too high. In rev-vdW-DF2, 29 differences between them of over 0.2 eV (0.87 on average) were 58% off, and 86% had the right sign. So rev-vdW-DF2 missed our pass mark (0.2 eV and 25%, with differences under 50% off and 85% right in sign). RPBE met it. Trends between faces are barely tested. No measured case had a halogen, a precursor or a large ligand, or was on Mo or a silicide.", "A random 162 steps were searched again on PET-MAD alone, about three times as hard and from another seed. In rev-vdW-DF2 its top was over 0.1 eV lower (about 14% of a typical barrier) in 24, and that much higher in 11. Only 10 of the lower ones were converged saddles that lead to the products, and those were at most 0.5 eV lower.", "As a test of the program alone, VASP made r²SCAN+rVV10 single points on the same structures for 1099 steps of smaller fragments without spin. Its barriers differed from our DFT code's by a mean 0.004 eV (0.6% of their mean size), and by at most 0.03."], "outcome": "The top is a saddle that was converged on DFT's forces, with a negative curvature along its mode. DFT relaxations from its two sides gave the structures before and after it. Those could stop at 0.05 eV/Å, so either may be a shelf and no true minimum.", "top_above_the_reactants_eV": {"rev-vdW-DF2": 0.81, "r²SCAN+rVV10": 0.86, "optB88-vdW": 0.84, "RPBE": 1.0, "range": "0.19 eV, 22% of their mean size (0.05 eV without RPBE)"}, "reaction_energy_eV": {"rev-vdW-DF2": 0.21, "r²SCAN+rVV10": 0.19, "optB88-vdW": 0.28, "RPBE": 0.37, "range": "0.18 eV, 69% of their mean size (0.09 eV without RPBE)", "signs": "agree"}, "rates": {"about": "By transition-state theory, at kT/h over the highest in free energy of the top and the two sides, with no tunnelling, diffusion or count of equivalent paths. Where two fragments meet, a constant is per site, and is to be multiplied by both coverages. The adsorbate's atoms vibrate harmonically on a rigid slab, with imaginary modes and those under 50 cm⁻¹ raised to that, which understates the entropy of what is loosely bound.", "°C": [200, 300, 400], "forward": {"rev-vdW-DF2_zero_point_change_to_the_top_eV": -0.08, "rev-vdW-DF2_prefactor_over_the_top_at_300_°C_per_s": "2.6e+12", "log10_rate_constant_per_s": {"rev-vdW-DF2": [4.6, 6.0, 7.0], "r²SCAN+rVV10": [4.1, 5.6, 6.6], "optB88-vdW": [4.3, 5.8, 6.8], "RPBE": [2.6, 4.4, 5.6], "range": [2.0, 1.6, 1.4], "range_without_RPBE": [0.5, 0.4, 0.4]}}, "backward": {"rev-vdW-DF2_zero_point_change_to_the_top_eV": 0.02, "rev-vdW-DF2_prefactor_over_the_top_at_300_°C_per_s": "1.4e+12", "log10_rate_constant_per_s": {"rev-vdW-DF2": [5.5, 6.6, 7.5], "r²SCAN+rVV10": [4.8, 6.0, 6.9], "optB88-vdW": [6.0, 7.1, 7.8], "RPBE": [5.3, 6.5, 7.3], "range": [1.2, 1.1, 0.9], "range_without_RPBE": [1.2, 1.1, 0.9]}}}, "in_rev-vdW-DF2": {"apart": {"COOH*": "O to 1 Ir; C to 1 Ir", "COH*": "C to 4 Ir", "O*": "O to 2 Ir"}, "along_the_path": {"before": {"eV_against_the_top_on_the_structures_mesh": -0.56, "parting_O1–C2_Å": 1.39, "bonded": "O to 2 Ir; C to 2 Ir"}, "top": {"eV_against_the_top_on_the_structures_mesh": 0.0, "parting_O1–C2_Å": 1.9, "bonded": "O to 2 Ir; C to 2 Ir"}, "after": {"eV_against_the_top_on_the_structures_mesh": -0.6, "parting_O1–C2_Å": 2.95, "bonded": "O to 2 Ir; C to 2 Ir"}}, "at_the_top": {"bonds_to_the_slab_Å": {"O1–Ir(s)": [2.0, 2.01], "C2–Ir(s)": [2.0, 2.02]}, "own_bonds_Å": {"C2–O3": 1.32, "O3–H4": 0.98}, "bader_charge_e": -0.71, "bader_charges_e": {"O1": -0.76, "C2": 0.54, "O3": -1.08, "H4": 0.59}, "work_function_eV": {"clean": 5.81, "with_it": 5.47}, "d_band_centre_of_the_bonded_atoms_when_clean_eV": -2.02, "largest_move_of_a_slab_atom_Å": 0.12, "wavenumbers_cm-1": "451i 162 177 303 334 397 408 517 559 1147 1301 3542", "structure_Å": "O1 0.00 0.00 1.43; C2 0.01 1.90 1.48; O3 0.06 2.12 2.77; H4 -0.80 1.93 3.20; Ir(s) -1.44 -0.38 0.08; Ir(s) 1.44 -0.38 0.09; Ir(s) -1.37 2.36 0.08; Ir(s) 1.37 2.36 0.08"}}, "run_times": ["a search for a fragment's poses with the learned potential PET-MAD (84 atoms): 516 s on 16 vCPUs (AMD EPYC).", "a search for a step's saddles with the learned potential PET-MAD (84 atoms): 480 s on 16 vCPUs (Intel Xeon).", "rev-vdW-DF2 search for a saddle and its ends in our DFT code, with the learned potential PET-MAD choosing the steps (84 atoms): 498 s on 16 vCPUs (AMD EPYC).", "rev-vdW-DF2 relaxation of a slab in our DFT code (80 atoms): 58 s on 16 vCPUs (Intel Xeon).", "rev-vdW-DF2 single point on a slab in our DFT code, with a search for lower electronic states, 3 runs (80 to 84 atoms): 29 to 883 s each on 16 vCPUs (AMD EPYC, Intel Xeon).", "r²SCAN+rVV10 single point on a slab in our DFT code, with a search for lower electronic states, 2 runs (80 to 84 atoms): 153 to 193 s each on 16 vCPUs (AMD EPYC).", "optB88-vdW single point on a slab in our DFT code, with a search for lower electronic states, 2 runs (80 to 84 atoms): 49 to 97 s each on 16 vCPUs (AMD EPYC, Intel Xeon).", "RPBE single point on a slab in our DFT code, with a search for lower electronic states, 2 runs (80 to 84 atoms): 56 to 239 s each on 16 vCPUs (AMD EPYC, Intel Xeon).", "searches for saddles and their ends with a learned potential, and not DFT (84 atoms): 5 s on one shared H100.", "rev-vdW-DF2 force constants of an adsorbate by finite differences in our DFT code (84 atoms): 2,061 s on 16 vCPUs (Intel Xeon)."]}